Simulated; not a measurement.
{"formula": "RuSe2", "space_group": "Pa-3", "property": "point defect", "of": {"defect": "Br on Se's site"}, "method": {"name": "HSE06 supercell at one k-point, with the atoms held where r²SCAN left them after a search in PBEsol, and corrected for its size", "program": "VASP 6.6.1, with our DFT code for the band gap and the permittivities, and pydefect 0.10.1 for the correction"}, "notes": ["Charges from +1 to −1 were calculated, in a supercell of 48 atoms whose images lie 10.3 Å apart. There, at one mean-value k-point, away from Γ, VASP relaxed eleven defect structures with PBEsol, and then, with r²SCAN, the best at each charge that the defect held. A relaxation stops, often at its first step in the second functional, once it is predicted to gain under 4 meV more in the first or 8 meV in the second, and that gain is counted. One that runs out of steps may have up to 50 meV left. The size correction (after Kumagai and Oba) uses a static permittivity of 21.", "Only the nearest neighbours are listed, so longer bonds may be left out.", "A shallow level's depth isn't the hybrid's own, since the model takes its mass and permittivity from the study in r²SCAN."], "caution": "Some of these results are doubtful; see the notes after them.", "structure": {"cell": {"a": 5.971}, "sites": [["Ru", "4a", 0, 0, 0], ["Se", "8c", 0.3803, 0.3803, 0.3803]], "relaxed_in": "r²SCAN", "starting_structure": "a measured one from the Crystallography Open Database"}, "values": {"host_band_gap_eV": 1.26, "stable_charges": [1, 0], "transition_levels": [{"charges": "+1/0", "above_valence_band_eV": 1.25, "below_conduction_band_eV": 0.01, "kind": "shallow donor"}]}, "ground_state": {"method": "r²SCAN", "program": "our DFT code", "energy_above_hull_meV_per_atom": 0, "magnetic_order": "none"}, "notes_on_the_results": {"notes": ["VASP then ran HSE06 on two of the defect's structures and on the perfect cell, with the atoms held. Those are the states that were stable in r²SCAN or might become so, and the hybrid hasn't tested any other charge. The valence-band top is the perfect cell's highest level, moved by r²SCAN's step from its k-point to the true top, and the gap of 1.3 eV is HSE06's by our DFT code.", "As the Fermi level rises through the gap, the defect's charge goes from +1 to 0. (+1/0) is shallow: no deeper state of its electron was found, and a hydrogen-like model with a calculated band mass of 0.33 free-electron masses binds it by roughly 0.01 eV. No negative state was found to be stable in the gap.", "Counting from the valence-band top, the study from r²SCAN's energies, in the same gap, has (+1/0) shallow, about 0.01 eV from the conduction-band bottom by a hydrogen-like model.", "At a charge of +1, it has 3 Ru at 2.52 Å and 1 Se at 2.67 Å, where Se had 1 Se at 2.48 Å and 3 Ru at 2.49 Å.", "This method can miss carriers that trap themselves on low-spin Co in its oxides, so it may miss one on Ru here, and a shallow level may in truth be deep. At a charge of −1 the extra electrons spread widely from each of the search's usual starting structures that settled in PBEsol, whose conduction band lies too low. So four distorted starting structures were relaxed again at a k-point where that band lies 0.65 eV higher. None gave a settled structure with those electrons localised in the gap. A DX centre isn't ruled out.", "The remaining notes are on the crystal's structure and ground state.", "At its size, the gap in r²SCAN is typically 20 to 40% too narrow, by our tests, and can be under half the real one."], "on_the_method": {"known_error": "Twenty donors' levels were 0.13 eV from measured ones on average, but the eight deeper than 0.1 eV were 0.3 off and the worst 1.2."}}, "run_times": {"this_property": ["Our DFT code, r²SCAN single point (12 atoms, 54 k-points): 4 s on 4 vCPUs (AMD EPYC).", "Our DFT code, HSE06 single point (12 atoms, 5×5×5 k-mesh): 40 s on 16 vCPUs (Intel Xeon).", "Our DFT code, r²SCAN single point with band energies (12 atoms, 5×5×5 k-mesh, bands at 4 k-points): 4 s on 4 vCPUs (AMD EPYC).", "Our DFT code, r²SCAN DFPT Γ-point phonons, permittivity and Born charges with their ground state (12 atoms, 108 k-points, further k-points of its own for the field's response): 57 s on 16 vCPUs (AMD EPYC).", "pydefect, finite-size charge corrections, 13 runs: 1 to 2 s each on 4 vCPUs (AMD EPYC), summing to 14 s.", "Its runs, timed or not, include those on the perfect crystal, and the semilocal search for the defect's structures."]}}